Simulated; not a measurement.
{"formula": "Mg4Ga2Al5", "space_group": "P2/m", "property": "electric field gradients and quadrupole couplings", "method": {"name": "r²SCAN", "program": "dft", "known_error": "In our tests on 74 crystals, 83 quadrupole couplings of various elements lay typically 10% from the measured ones, and within 25% four times in five, though small ones can be far off."}, "notes": ["The gradients are for atoms at rest. Vzz is the tensor's principal value of largest size. A coupling is the size of eQVzz/h, for the isotope's tabulated quadrupole moment Q (Stone, IAEA, INDC(NDS)-0833, 2021). A site's number counts its element's sites in the structure's order."], "caution": "Some of these results are doubtful; see the notes after them.", "structure": {"cell": {"a": 7.161, "b": 2.994, "c": 9.423, "beta": 94.23}, "sites": [["Mg", "2m", 0.2115, 0, 0.5541], ["Mg", "2m", 0.3391, 0, 0.1057], ["Ga", "2n", 0.4414, 0.5, 0.3626], ["Al", "1b", 0, 0.5, 0], ["Al", "2n", 0.0676, 0.5, 0.2899], ["Al", "2n", 0.2978, 0.5, 0.8311]], "relaxed_in": "r²SCAN", "starting_structure": "a calculated one from the Alexandria database"}, "values": {"sites": {"Mg1": {"Vzz_1e21_V_per_m2": 0.22, "asymmetry": 0.34, "isotope": "25Mg", "quadrupole_coupling_size_MHz": 1.06, "highest_NQR_line_MHz": 0.312}, "Mg2": {"Vzz_1e21_V_per_m2": 0.19, "asymmetry": 0.29, "isotope": "25Mg", "quadrupole_coupling_size_MHz": 0.898, "highest_NQR_line_MHz": 0.265}, "Ga": {"Vzz_1e21_V_per_m2": 4.64, "asymmetry": 0.13, "isotope": "69Ga", "quadrupole_coupling_size_MHz": 19.2, "highest_NQR_line_MHz": 9.63}, "Al1": {"Vzz_1e21_V_per_m2": 1.28, "asymmetry": 0.18, "Vzz_axis": "along b (towards a neighbouring Al)", "isotope": "27Al", "quadrupole_coupling_size_MHz": 4.55, "highest_NQR_line_MHz": 1.36}, "Al2": {"Vzz_1e21_V_per_m2": 0.7, "asymmetry": 0.58, "Vzz_axis": "along b (towards a neighbouring Al)", "isotope": "27Al", "quadrupole_coupling_size_MHz": 2.49, "highest_NQR_line_MHz": 0.706}, "Al3": {"Vzz_1e21_V_per_m2": 0.73, "asymmetry": 0.2, "Vzz_axis": "along b (towards a neighbouring Al)", "isotope": "27Al", "quadrupole_coupling_size_MHz": 2.57, "highest_NQR_line_MHz": 0.766}}}, "ground_state": {"method": "r²SCAN", "program": "dft", "energy_above_hull_meV_per_atom": 72, "magnetic_order": "none"}, "notes_on_the_results": {"notes": ["By Löwdin's projections, Al1's p orbital along the axis of Vzz holds 0.75 electrons, and the two across it 0.84 each on average; Al2's p orbital along the axis of Vzz holds 0.79 electrons, and the two across it 0.88 each on average; Al3's p orbital along the axis of Vzz holds 0.79 electrons, and the two across it 0.88 each on average. These counts move charge from anions to cations, so they compare only between sites with like neighbours, and to about 0.03 electron. In our tests an imbalance of under 0.2 electron followed the gradient poorly.", "At Mg1, Mg2 and Ga, a coarser mesh of k-points may change the gradient by up to a quarter, or by 0.04 × 10²¹ V/m² where it is small."]}, "run_times": {"this_property": ["r²SCAN single point with electric field gradients, 2 runs (11 atoms): 8 s (440 k-points) and 14 s (936 k-points) on 16 vCPUs (AMD EPYC).", "r²SCAN single point (11 atoms, 440 k-points): 10 s on 16 vCPUs (AMD EPYC).", "Together these used 8.5 vCPU-minutes."]}}